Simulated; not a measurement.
{"formula": "Y3MnGa12", "space_group": "P4/mmm", "property": "magnetic ground state among collinear orders", "method": {"name": "r²SCAN", "program": "dft", "known_error": "On metals of V to Ni other than oxides and halides in our tests, it told rightly whether a magnet has a net moment or is an antiferromagnet in 82 of 96, made strong magnets' net moments 14% too large on average, and gave moments to 13 of 22 that have no magnetic order. Its competing phases and elements may have used any of our builds. Put on one zero, their energies agreed within 0.13 meV per atom in nine of ten, but about one magnetic run in fifty ended in another state."}, "notes": ["The moments are spins alone, and a site's is that within a sphere whose radius is about 0.4 of its atom's shortest bond.", "Moments that are too large can reverse the polarisation's sign, as they do in iron.", "In our tests r²SCAN made most magnetic metals' net moments too large, a few by over half. A weak moment can be several times too large, and even a large one may not be real."], "caution": "Some of these results are doubtful; see the notes after them.", "structure": {"cell": {"a": 4.191, "c": 16.671}, "sites": [["Y", "1a", 0, 0, 0], ["Y", "2g", 0, 0, 0.2606], ["Mn", "1b", 0, 0, 0.5], ["Ga", "1c", 0.5, 0.5, 0], ["Ga", "1d", 0.5, 0.5, 0.5], ["Ga", "2h", 0.5, 0.5, 0.2489], ["Ga", "4i", 0, 0.5, 0.1297], ["Ga", "4i", 0, 0.5, 0.3914]], "relaxed_in": "r²SCAN", "starting_structure": "a calculated one from the Alexandria database"}, "values": {"magnetic_order": "ferromagnetic", "kind_of_order_is_decided_in_this_method": true, "net_moment_μB_per_formula_unit": 3.74, "magnetisation_T": 0.15, "site_moments_μB": {"Mn": 3.82}, "spin_polarisation_at_fermi_level_percent": -17, "list_of_orders": [{"order": "parallel spins", "energy_meV_per_magnetic_atom": 0}, {"order": "spins opposed in none of the Mn–Mn pairs at 4.19 Å and all at 16.67 Å", "energy_meV_per_magnetic_atom": 9.0}, {"order": "spins opposed in 1/4 of the Mn–Mn pairs at 4.19 Å and none at 16.67 Å", "energy_meV_per_magnetic_atom": 37}, {"order": "spins opposed in half of the Mn–Mn pairs at 4.19 Å and all at 16.67 Å", "energy_meV_per_magnetic_atom": 73}, {"order": "spins opposed in all of the Mn–Mn pairs at 4.19 Å and all at 16.67 Å", "energy_meV_per_magnetic_atom": 100}]}, "ground_state": {"method": "r²SCAN", "program": "dft", "energy_above_hull_meV_per_atom": 73}, "notes_on_the_results": {"notes": ["By their coarse meshes of k-points, the list's energies can be several meV off.", "The polarisation is averaged over about 0.1 eV, and is negative since it favours the minority spin.", "This is the lowest state found from seven collinear starts. The list's distances and energies, per Mn, are from rougher runs with fewer k-points, on the structure relaxed from parallel spins. With the full k-points, and relaxed only where that promised a gain, the best other state lies 5.1 meV per Mn higher. The list leaves out further states, from +79 up."]}}